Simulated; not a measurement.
{"material": "amorphous Ga₀.₇Al₀.₃O₁.₅ on GaN", "family": "amorphous insulators on GaN and silicon carbide", "design": {"channel": "GaN", "host": "Ga", "guest": "Al", "share": 0.3, "nitrogen": 0}, "what": "one periodic stack of amorphous Ga₀.₇Al₀.₃O₁.₅ and GaN(0001), with two interfaces", "formula": "Al15Ga155H18N120O84", "method": "Quenched from the melt with the learned potential PET-MAD, and partly relaxed in r²SCAN with the channel's inner planes held. The barriers use this stack's line-up, HSE06 edges for the channel, and dielectric-dependent PBE0 edges for the vibrating glass. The channel is two mirrored halves, whose backs are capped with hydrogen and face each other across a gap.", "check_against_measurements": {"summary": "Barriers for holes were compared with 18 photoemission values from three groups, mostly of simple oxides on GaN. A change of insulator within one group's values was 0.63 eV off, against 1.03 eV for predicting no change, but among the metal oxides alone it was hardly better than predicting no change. Barriers for electrons failed the same check (1.6 eV off, no better than no change), and oxynitrides, the interface's own dipole and the other properties are unchecked.", "properties": {"barrier for holes": {"bar": "missed, with an error in a change of 0.63 eV, where 0.5 was allowed and predicting no change gives 1.03", "least_change_taken_as_resolved": "0.65 eV"}}, "failed": {"barrier for electrons": "an error in a change of 1.63 eV, against a bar of 0.50 and 1.60 for predicting no change"}}, "known_limit": "Against 12 measured cases on GaN and SiC, ten of this method's conduction edges were within about 0.8 eV, as often high as low. MgO's was about 3 eV too low, and that of an oxide of Al and Ti 1.5 eV too high. So a change in the barrier for electrons between insulators was no better than predicting none.", "caveats": ["By our own rule, a cell is partly crystallised if its cations' strongest Bragg peak is over half a perfect crystal's. Glassy ones have 0.15 to 0.4 of it, and some lie between.", "The hybrid's gaps of these glasses can miss those of real films by about 2 eV either way. Silica's is 9.9 eV against a measured 8.9 (Afanas'ev and Stesmans, 2000), and MgO's barriers on GaN are 2.3 eV for holes and 0.1 for electrons, against a measured 1.2 and 2.8 (Supardan and colleagues, 2019)."], "against_photoemission": "This very pair wasn't compared. In the check's Ga₂O₃ on GaN, the insulator's conduction edge over the channel's valence edge is 0.38 eV below one group's measured value, and the barrier for holes is within 0.1 eV of one group's measured value. This design may miss by another amount.", "quench_ps": 14.1, "partly_crystallised": false, "strongest_bragg_peak_of_the_cations": 0.281, "barriers_ev": {"electrons": 1.025, "holes": 1.2}, "r2scan_gap_at_one_k_point_ev": 2.21, "largest_force_left_ev_angstrom": 0.137, "structure_from_learned_potential": {"lattice_angstrom": [[9.567, 5.524, 0.0], [-9.567, 5.524, 0.0], [0.0, 0.0, 45.663]], "sites_fractional": [["Ga", 0.996, 0.4953, 0.6126], ["Ga", 0.1678, 0.8264, 0.6125], ["Ga", 0.997, 0.9965, 0.6136], ["Ga", 0.165, 0.3291, 0.6147], ["Ga", 0.3289, 0.6562, 0.6132], ["Ga", 0.3271, 0.156, 0.6134], ["Ga", 0.5, 0.4997, 0.6151], ["Ga", 0.6669, 0.8306, 0.6133], ["Ga", 0.4984, 0.9953, 0.6145], ["Ga", 0.6598, 0.3281, 0.6146], ["Ga", 0.8352, 0.6661, 0.6143], ["Ga", 0.8299, 0.1611, 0.6146], ["N", 0.1628, 0.6598, 0.5987], ["N", 0.3328, 0.9929, 0.5992], ["N", 0.1635, 0.1623, 0.6002], ["N", 0.3322, 0.491, 0.5997], ["N", 0.4971, 0.8261, 0.6006], ["N", 0.4938, 0.3292, 0.6013], ["N", 0.6673, 0.6637, 0.6007], ["N", 0.8309, 0.9967, 0.5994], ["N", 0.6661, 0.1655, 0.6005], ["N", 0.8279, 0.4957, 0.6004], ["N", 0.0014, 0.8311, 0.6004], ["N", 0.9978, 0.3282, 0.6012], ["Ga", 0.1665, 0.6661, 0.5568], ["Ga", 0.3336, 0.9991, 0.5571], ["Ga", 0.1665, 0.1664, 0.5576], ["Ga", 0.3332, 0.4985, 0.5574], ["Ga", 0.4995, 0.8326, 0.5577], ["Ga", 0.4992, 0.3332, 0.558], ["Ga", 0.6665, 0.666, 0.5577], ["Ga", 0.8331, 0.9998, 0.5572], ["Ga", 0.6668, 0.1667, 0.5578], ["Ga", 0.8323, 0.4995, 0.5576], ["Ga", 0.0003, 0.8332, 0.5575], ["Ga", 0.9999, 0.3324, 0.5578], ["N", 0.0, 0.5, 0.5436], ["N", 0.1667, 0.8333, 0.5436], ["N", 0.0, 0.0, 0.5436], ["N", 0.1667, 0.3333, 0.5436], ["N", 0.3333, 0.6667, 0.5436], ["N", 0.3333, 0.1667, 0.5436], ["N", 0.5, 0.5, 0.5436], ["N", 0.6667, 0.8333, 0.5436], ["N", 0.5, 0.0, 0.5436], ["N", 0.6667, 0.3333, 0.5436], ["N", 0.8333, 0.6667, 0.5436], ["N", 0.8333, 0.1667, 0.5436], ["Ga", 0.0, 0.5, 0.5007], ["Ga", 0.1667, 0.8333, 0.5007], ["Ga", 0.0, 0.0, 0.5007], ["Ga", 0.1667, 0.3333, 0.5007], ["Ga", 0.3333, 0.6667, 0.5007], ["Ga", 0.3333, 0.1667, 0.5007], ["Ga", 0.5, 0.5, 0.5007], ["Ga", 0.6667, 0.8333, 0.5007], ["Ga", 0.5, 0.0, 0.5007], ["Ga", 0.6667, 0.3333, 0.5007], ["Ga", 0.8333, 0.6667, 0.5007], ["Ga", 0.8333, 0.1667, 0.5007], ["N", 0.1667, 0.6667, 0.4867], ["N", 0.3333, 1.0, 0.4867], ["N", 0.1667, 0.1667, 0.4867], ["N", 0.3333, 0.5, 0.4867], ["N", 0.5, 0.8333, 0.4867], ["N", 0.5, 0.3333, 0.4867], ["N", 0.6667, 0.6667, 0.4867], ["N", 0.8333, 1.0, 0.4867], ["N", 0.6667, 0.1667, 0.4867], ["N", 0.8333, 0.5, 0.4867], ["N", 0.0, 0.8333, 0.4867], ["N", 1.0, 0.3333, 0.4867], ["Ga", 0.1667, 0.6667, 0.4438], ["Ga", 0.3333, 1.0, 0.4438], ["Ga", 0.1667, 0.1667, 0.4438], ["Ga", 0.3333, 0.5, 0.4438], ["Ga", 0.5, 0.8333, 0.4438], ["Ga", 0.5, 0.3333, 0.4438], ["Ga", 0.6667, 0.6667, 0.4438], ["Ga", 0.8333, 1.0, 0.4438], ["Ga", 0.6667, 0.1667, 0.4438], ["Ga", 0.8333, 0.5, 0.4438], ["Ga", 0.0, 0.8333, 0.4438], ["Ga", 1.0, 0.3333, 0.4438], ["N", 0.0, 0.5, 0.4298], ["N", 0.1667, 0.8333, 0.4298], ["N", 0.0, 0.0, 0.4298], ["N", 0.1667, 0.3333, 0.4298], ["N", 0.3333, 0.6667, 0.4298], ["N", 0.3333, 0.1667, 0.4298], ["N", 0.5, 0.5, 0.4298], ["N", 0.6667, 0.8333, 0.4298], ["N", 0.5, 0.0, 0.4298], ["N", 0.6667, 0.3333, 0.4298], ["N", 0.8333, 0.6667, 0.4298], ["N", 0.8333, 0.1667, 0.4298], ["Ga", 0.0, 0.5, 0.3869], ["Ga", 0.1667, 0.8333, 0.3869], ["Ga", 0.0, 0.0, 0.3869], ["Ga", 0.1667, 0.3333, 0.3869], ["Ga", 0.3333, 0.6667, 0.3869], ["Ga", 0.3333, 0.1667, 0.3869], ["Ga", 0.5, 0.5, 0.3869], ["Ga", 0.6667, 0.8333, 0.3869], ["Ga", 0.5, 0.0, 0.3869], ["Ga", 0.6667, 0.3333, 0.3869], ["Ga", 0.8333, 0.6667, 0.3869], ["Ga", 0.8333, 0.1667, 0.3869], ["N", 0.1667, 0.6667, 0.3729], ["N", 0.3333, 1.0, 0.3729], ["N", 0.1667, 0.1667, 0.3729], ["N", 0.3333, 0.5, 0.3729], ["N", 0.5, 0.8333, 0.3729], ["N", 0.5, 0.3333, 0.3729], ["N", 0.6667, 0.6667, 0.3729], ["N", 0.8333, 1.0, 0.3729], ["N", 0.6667, 0.1667, 0.3729], ["N", 0.8333, 0.5, 0.3729], ["N", 0.0, 0.8333, 0.3729], ["N", 1.0, 0.3333, 0.3729], ["H", 0.3333, 1.0, 0.3506], ["H", 0.1667, 0.1667, 0.3506], ["H", 0.3333, 0.5, 0.3506], ["H", 0.5, 0.8333, 0.3506], ["H", 0.6667, 0.6667, 0.3506], ["H", 0.6667, 0.1667, 0.3506], ["H", 0.8333, 0.5, 0.3506], ["H", 0.0, 0.8333, 0.3506], ["H", 1.0, 0.3333, 0.3506], ["Ga", 0.0044, 0.4989, 0.0007], ["Ga", 0.1688, 0.8343, 0.0011], ["Ga", 0.0029, 0.9962, 0.9992], ["Ga", 0.1644, 0.3302, 0.0006], ["Ga", 0.3326, 0.6678, 0.0002], ["Ga", 0.3397, 0.1728, 0.0004], ["Ga", 0.5028, 0.5004, 0.0], ["Ga", 0.6669, 0.8276, 0.0001], ["Ga", 0.5064, 0.0034, 0.9997], ["Ga", 0.6687, 0.3345, 0.0031], ["Ga", 0.8364, 0.6694, 0.0017], ["Ga", 0.8331, 0.1679, 0.9983], ["N", 0.1676, 0.6666, 0.0149], ["N", 0.3387, 0.0036, 0.0128], ["N", 0.168, 0.165, 0.0139], ["N", 0.3328, 0.4993, 0.0126], ["N", 0.5014, 0.8341, 0.0139], ["N", 0.5022, 0.3357, 0.0157], ["N", 0.6673, 0.6646, 0.0154], ["N", 0.8351, 1.0, 0.0116], ["N", 0.67, 0.1667, 0.0148], ["N", 0.8386, 0.502, 0.0138], ["N", 0.0034, 0.8348, 0.0154], ["N", 0.9987, 0.3302, 0.0145], ["Ga", 0.1668, 0.6666, 0.0572], ["Ga", 0.3345, 0.0008, 0.0564], ["Ga", 0.1667, 0.1661, 0.0567], ["Ga", 0.3335, 0.5, 0.0563], ["Ga", 0.5003, 0.8336, 0.0566], ["Ga", 0.4998, 0.3338, 0.0576], ["Ga", 0.6664, 0.6663, 0.0573], ["Ga", 0.8339, 0.0003, 0.0558], ["Ga", 0.6673, 0.1659, 0.0571], ["Ga", 0.8346, 0.5008, 0.057], ["Ga", 0.0005, 0.834, 0.0574], ["Ga", 0.9995, 0.3325, 0.0569], ["N", 0.0, 0.5, 0.0709], ["N", 0.1667, 0.8333, 0.0709], ["N", 0.0, 0.0, 0.0709], ["N", 0.1667, 0.3333, 0.0709], ["N", 0.3333, 0.6667, 0.0709], ["N", 0.3333, 0.1667, 0.0709], ["N", 0.5, 0.5, 0.0709], ["N", 0.6667, 0.8333, 0.0709], ["N", 0.5, 0.0, 0.0709], ["N", 0.6667, 0.3333, 0.0709], ["N", 0.8333, 0.6667, 0.0709], ["N", 0.8333, 0.1667, 0.0709], ["Ga", 0.0, 0.5, 0.1138], ["Ga", 0.1667, 0.8333, 0.1138], ["Ga", 0.0, 0.0, 0.1138], ["Ga", 0.1667, 0.3333, 0.1138], ["Ga", 0.3333, 0.6667, 0.1138], ["Ga", 0.3333, 0.1667, 0.1138], ["Ga", 0.5, 0.5, 0.1138], ["Ga", 0.6667, 0.8333, 0.1138], ["Ga", 0.5, 0.0, 0.1138], ["Ga", 0.6667, 0.3333, 0.1138], ["Ga", 0.8333, 0.6667, 0.1138], ["Ga", 0.8333, 0.1667, 0.1138], ["N", 0.1667, 0.6667, 0.1278], ["N", 0.3333, 1.0, 0.1278], ["N", 0.1667, 0.1667, 0.1278], ["N", 0.3333, 0.5, 0.1278], ["N", 0.5, 0.8333, 0.1278], ["N", 0.5, 0.3333, 0.1278], ["N", 0.6667, 0.6667, 0.1278], ["N", 0.8333, 1.0, 0.1278], ["N", 0.6667, 0.1667, 0.1278], ["N", 0.8333, 0.5, 0.1278], ["N", 0.0, 0.8333, 0.1278], ["N", 1.0, 0.3333, 0.1278], ["Ga", 0.1667, 0.6667, 0.1706], ["Ga", 0.3333, 1.0, 0.1706], ["Ga", 0.1667, 0.1667, 0.1706], ["Ga", 0.3333, 0.5, 0.1706], ["Ga", 0.5, 0.8333, 0.1706], ["Ga", 0.5, 0.3333, 0.1706], ["Ga", 0.6667, 0.6667, 0.1706], ["Ga", 0.8333, 1.0, 0.1706], ["Ga", 0.6667, 0.1667, 0.1706], ["Ga", 0.8333, 0.5, 0.1706], ["Ga", 0.0, 0.8333, 0.1706], ["Ga", 1.0, 0.3333, 0.1706], ["N", 0.0, 0.5, 0.1846], ["N", 0.1667, 0.8333, 0.1846], ["N", 0.0, 0.0, 0.1846], ["N", 0.1667, 0.3333, 0.1846], ["N", 0.3333, 0.6667, 0.1846], ["N", 0.3333, 0.1667, 0.1846], ["N", 0.5, 0.5, 0.1846], ["N", 0.6667, 0.8333, 0.1846], ["N", 0.5, 0.0, 0.1846], ["N", 0.6667, 0.3333, 0.1846], ["N", 0.8333, 0.6667, 0.1846], ["N", 0.8333, 0.1667, 0.1846], ["Ga", 0.0, 0.5, 0.2275], ["Ga", 0.1667, 0.8333, 0.2275], ["Ga", 0.0, 0.0, 0.2275], ["Ga", 0.1667, 0.3333, 0.2275], ["Ga", 0.3333, 0.6667, 0.2275], ["Ga", 0.3333, 0.1667, 0.2275], ["Ga", 0.5, 0.5, 0.2275], ["Ga", 0.6667, 0.8333, 0.2275], ["Ga", 0.5, 0.0, 0.2275], ["Ga", 0.6667, 0.3333, 0.2275], ["Ga", 0.8333, 0.6667, 0.2275], ["Ga", 0.8333, 0.1667, 0.2275], ["N", 0.1667, 0.6667, 0.2415], ["N", 0.3333, 1.0, 0.2415], ["N", 0.1667, 0.1667, 0.2415], ["N", 0.3333, 0.5, 0.2415], ["N", 0.5, 0.8333, 0.2415], ["N", 0.5, 0.3333, 0.2415], ["N", 0.6667, 0.6667, 0.2415], ["N", 0.8333, 1.0, 0.2415], ["N", 0.6667, 0.1667, 0.2415], ["N", 0.8333, 0.5, 0.2415], ["N", 0.0, 0.8333, 0.2415], ["N", 1.0, 0.3333, 0.2415], ["H", 0.3333, 1.0, 0.2639], ["H", 0.1667, 0.1667, 0.2639], ["H", 0.3333, 0.5, 0.2639], ["H", 0.5, 0.8333, 0.2639], ["H", 0.6667, 0.6667, 0.2639], ["H", 0.6667, 0.1667, 0.2639], ["H", 0.8333, 0.5, 0.2639], ["H", 0.0, 0.8333, 0.2639], ["H", 1.0, 0.3333, 0.2639], ["O", 0.7811, 0.3048, 0.906], ["O", 0.907, 0.888, 0.7583], ["O", 0.5159, 0.2619, 0.8094], ["O", 0.1564, 0.908, 0.7557], ["O", 0.3666, 0.0296, 0.7005], ["O", 0.3181, 0.4738, 0.7128], ["Ga", 0.9905, 0.1611, 0.6749], ["O", 0.878, 0.9851, 0.8119], ["O", 0.5084, 0.1924, 0.9179], ["O", 0.8438, 0.67, 0.6555], ["Al", 0.5217, 0.3394, 0.942], ["O", 0.1052, 0.9022, 0.9033], ["O", 0.8015, 0.059, 0.7653], ["O", 0.651, 0.3494, 0.6551], ["Ga", 0.0712, 0.7253, 0.8877], ["Ga", 0.3798, 0.3629, 0.7331], ["Ga", 0.713, 0.637, 0.7397], ["O", 0.4083, 0.8118, 0.849], ["Ga", 0.15, 0.6652, 0.942], ["O", 0.274, 0.5966, 0.6502], ["O", 0.5242, 0.4937, 0.9602], ["O", 0.3304, 0.0992, 0.8626], ["Al", 0.5, 0.0247, 0.7219], ["O", 0.3851, 0.2993, 0.6945], ["O", 0.6443, 0.4792, 0.918], ["Al", 0.7481, 0.8852, 0.78], ["O", 0.5245, 0.5234, 0.8251], ["Ga", 0.5016, 0.8304, 0.9462], ["O", 0.6438, 0.3151, 0.9636], ["O", 0.8285, 0.1353, 0.6552], ["O", 0.7316, 0.7158, 0.7018], ["O", 0.2287, 0.2944, 0.8516], ["Al", 0.0019, 0.3312, 0.9425], ["O", 0.5923, 0.4493, 0.7327], ["O", 0.1599, 0.606, 0.7037], ["O", 0.8596, 0.6146, 0.7563], ["O", 0.1816, 0.1033, 0.8042], ["Ga", 0.3433, 0.6642, 0.7228], ["O", 0.6999, 0.881, 0.8564], ["O", 0.2243, 0.708, 0.9038], ["O", 0.8339, 0.2066, 0.9575], ["Ga", 0.759, 0.4612, 0.8922], ["Ga", 0.1817, 0.3425, 0.8861], ["O", 0.3828, 0.8458, 0.7342], ["O", 0.3625, 0.9776, 0.8107], ["Ga", 0.6772, 0.6457, 0.9397], ["O", 0.6112, 0.0837, 0.8675], ["O", 0.4828, 0.7393, 0.6954], ["Al", 0.5855, 0.6879, 0.6786], ["Ga", 0.0017, 0.8184, 0.9396], ["Al", 0.8786, 0.0211, 0.8561], ["O", 0.1952, 0.1924, 0.9057], ["O", 0.9606, 0.2718, 0.7083], ["O", 0.7621, 0.768, 0.9098], ["O", 0.3366, 0.5331, 0.8791], ["Ga", 0.8031, 0.1897, 0.8796], ["Ga", 0.5965, 0.1734, 0.7878], ["O", 0.4783, 0.0719, 0.7589], ["O", 0.5208, 0.0068, 0.6538], ["O", 0.8375, 0.05, 0.8953], ["O", 0.1555, 0.3007, 0.6562], ["Ga", 0.6639, 0.1906, 0.9396], ["Ga", 0.1738, 0.1647, 0.9451], ["Ga", 0.3541, 0.4729, 0.8408], ["Al", 0.9556, 0.626, 0.8314], ["Al", 0.17, 0.0546, 0.8817], ["Al", 0.2767, 0.8085, 0.8264], ["O", 0.1524, 0.817, 0.9614], ["O", 0.0118, 0.523, 0.8107], ["Al", 0.1674, 0.5498, 0.7866], ["O", 0.4939, 0.5326, 0.6559], ["O", 0.9887, 0.9954, 0.6537], ["O", 0.6185, 0.3589, 0.863], ["O", 0.9052, 0.1893, 0.8467], ["O", 0.322, 0.1156, 0.6524], ["Al", 0.0248, 0.9634, 0.8184], ["O", 0.225, 0.7379, 0.791], ["O", 0.3008, 0.5586, 0.8137], ["O", 0.328, 0.6983, 0.9598], ["O", 0.6588, 0.0167, 0.7105], ["O", 0.1777, 0.8, 0.6534], ["Al", 0.701, 0.8698, 0.8956], ["Ga", 0.836, 0.1046, 0.7272], ["Ga", 0.2202, 0.953, 0.6767], ["O", 0.7336, 0.3182, 0.7639], ["O", 0.0281, 0.9987, 0.8564], ["O", 0.1303, 0.7496, 0.8486], ["Ga", 0.3683, 0.7119, 0.8837], ["O", 0.5468, 0.0092, 0.9587], ["Ga", 0.0679, 0.9996, 0.7328], ["O", 0.5272, 0.8191, 0.9068], ["O", 0.6388, 0.7041, 0.7661], ["O", 0.3484, 0.2167, 0.9603], ["O", 0.8448, 0.4646, 0.7078], ["Ga", 0.0067, 0.4513, 0.7191], ["O", 0.7828, 0.5144, 0.8134], ["O", 0.9281, 0.0262, 0.7059], ["O", 0.8386, 0.7089, 0.9628], ["O", 0.9807, 0.6463, 0.9231], ["O", 0.6, 0.2138, 0.7088], ["O", 0.0286, 0.491, 0.7578], ["Ga", 0.1915, 0.2524, 0.7797], ["Ga", 0.3236, 0.4142, 0.6762], ["Ga", 0.476, 0.2076, 0.6801], ["O", 0.6928, 0.1156, 0.8111], ["Ga", 0.3421, 0.125, 0.8216], ["O", 0.0369, 0.9934, 0.9586], ["Al", 0.158, 0.6362, 0.6664], ["O", 0.9847, 0.511, 0.6535], ["O", 0.9821, 0.7903, 0.8112], ["Ga", 0.8197, 0.4964, 0.6693], ["Ga", 0.884, 0.1674, 0.8033], ["O", 0.6299, 0.7872, 0.9608], ["O", 0.1834, 0.1828, 0.7419], ["Ga", 0.4632, 0.6288, 0.7878], ["O", 0.123, 0.2895, 0.9604], ["Al", 0.689, 0.3622, 0.7294], ["Ga", 0.9884, 0.7826, 0.7708], ["Ga", 0.6536, 0.9832, 0.671], ["Ga", 0.3136, 0.8942, 0.7664], ["O", 0.5827, 0.8318, 0.8004], ["Al", 0.6131, 0.4284, 0.8276], ["O", 0.6811, 0.837, 0.6547], ["O", 0.3728, 0.391, 0.7732], ["Ga", 0.877, 0.4787, 0.781], ["O", 0.0608, 0.8896, 0.6996], ["O", 0.0593, 0.2963, 0.7904], ["O", 0.8971, 0.5898, 0.8687], ["O", 0.0455, 0.4909, 0.9609], ["Ga", 0.591, 0.9379, 0.8342], ["O", 0.044, 0.3469, 0.9055], ["Ga", 0.5153, 0.1754, 0.8779], ["Ga", 0.8936, 0.8423, 0.6798], ["O", 0.3187, 0.5999, 0.7611]]}, "structure_after_r2scan": {"lattice_angstrom": [[9.567, 5.524, 0.0], [-9.567, 5.524, 0.0], [0.0, 0.0, 45.663]], "sites_fractional": [["Ga", 0.9967, 0.4976, 0.6131], ["Ga", 0.1688, 0.8302, 0.613], ["Ga", 0.9978, 0.0001, 0.6132], ["Ga", 0.1654, 0.3313, 0.6148], ["Ga", 0.3306, 0.659, 0.6135], ["Ga", 0.3285, 0.1601, 0.6135], ["Ga", 0.5017, 0.5036, 0.6147], ["Ga", 0.6688, 0.8327, 0.6148], ["Ga", 0.5001, 0.9988, 0.6152], ["Ga", 0.6606, 0.3309, 0.6151], ["Ga", 0.8358, 0.6693, 0.6145], ["Ga", 0.8273, 0.1613, 0.6155], ["N", 0.1641, 0.6628, 0.5992], ["N", 0.3338, 0.9965, 0.5996], ["N", 0.165, 0.1658, 0.6001], ["N", 0.3321, 0.4935, 0.5997], ["N", 0.4991, 0.8289, 0.6013], ["N", 0.4952, 0.3322, 0.6012], ["N", 0.6687, 0.6668, 0.6005], ["N", 0.8305, 0.9983, 0.5995], ["N", 0.6665, 0.1687, 0.6005], ["N", 0.8292, 0.4985, 0.6007], ["N", 0.0024, 0.834, 0.6005], ["N", 0.9974, 0.3298, 0.6016], ["Ga", 0.1665, 0.6664, 0.5571], ["Ga", 0.3339, 0.9995, 0.5574], ["Ga", 0.1666, 0.1669, 0.5576], ["Ga", 0.333, 0.4987, 0.5575], ["Ga", 0.5001, 0.8331, 0.5582], ["Ga", 0.4994, 0.3335, 0.5581], ["Ga", 0.6669, 0.667, 0.5578], ["Ga", 0.8326, 0.9998, 0.5574], ["Ga", 0.6669, 0.1672, 0.558], ["Ga", 0.8323, 0.4997, 0.5578], ["Ga", 0.0003, 0.8334, 0.5576], ["Ga", 0.9995, 0.3323, 0.5581], ["N", 0.0, 0.5, 0.5436], ["N", 0.1667, 0.8333, 0.5436], ["N", 0.0, 0.0, 0.5436], ["N", 0.1667, 0.3333, 0.5436], ["N", 0.3333, 0.6667, 0.5436], ["N", 0.3333, 0.1667, 0.5436], ["N", 0.5, 0.5, 0.5436], ["N", 0.6667, 0.8333, 0.5436], ["N", 0.5, 0.0, 0.5436], ["N", 0.6667, 0.3333, 0.5436], ["N", 0.8333, 0.6667, 0.5436], ["N", 0.8333, 0.1667, 0.5436], ["Ga", 0.0, 0.5, 0.5007], ["Ga", 0.1667, 0.8333, 0.5007], ["Ga", 0.0, 0.0, 0.5007], ["Ga", 0.1667, 0.3333, 0.5007], ["Ga", 0.3333, 0.6667, 0.5007], ["Ga", 0.3333, 0.1667, 0.5007], ["Ga", 0.5, 0.5, 0.5007], ["Ga", 0.6667, 0.8333, 0.5007], ["Ga", 0.5, 0.0, 0.5007], ["Ga", 0.6667, 0.3333, 0.5007], ["Ga", 0.8333, 0.6667, 0.5007], ["Ga", 0.8333, 0.1667, 0.5007], ["N", 0.1667, 0.6667, 0.4867], ["N", 0.3333, 1.0, 0.4867], ["N", 0.1667, 0.1667, 0.4867], ["N", 0.3333, 0.5, 0.4867], ["N", 0.5, 0.8333, 0.4867], ["N", 0.5, 0.3333, 0.4867], ["N", 0.6667, 0.6667, 0.4867], ["N", 0.8333, 1.0, 0.4867], ["N", 0.6667, 0.1667, 0.4867], ["N", 0.8333, 0.5, 0.4867], ["N", 0.0, 0.8333, 0.4867], ["N", 1.0, 0.3333, 0.4867], ["Ga", 0.1667, 0.6667, 0.4438], ["Ga", 0.3333, 1.0, 0.4438], ["Ga", 0.1667, 0.1667, 0.4438], ["Ga", 0.3333, 0.5, 0.4438], ["Ga", 0.5, 0.8333, 0.4438], ["Ga", 0.5, 0.3333, 0.4438], ["Ga", 0.6667, 0.6667, 0.4438], ["Ga", 0.8333, 1.0, 0.4438], ["Ga", 0.6667, 0.1667, 0.4438], ["Ga", 0.8333, 0.5, 0.4438], ["Ga", 0.0, 0.8333, 0.4438], ["Ga", 1.0, 0.3333, 0.4438], ["N", 0.0, 0.5, 0.4298], ["N", 0.1667, 0.8333, 0.4298], ["N", 0.0, 0.0, 0.4298], ["N", 0.1667, 0.3333, 0.4298], ["N", 0.3333, 0.6667, 0.4298], ["N", 0.3333, 0.1667, 0.4298], ["N", 0.5, 0.5, 0.4298], ["N", 0.6667, 0.8333, 0.4298], ["N", 0.5, 0.0, 0.4298], ["N", 0.6667, 0.3333, 0.4298], ["N", 0.8333, 0.6667, 0.4298], ["N", 0.8333, 0.1667, 0.4298], ["Ga", 0.0, 0.5, 0.3869], ["Ga", 0.1667, 0.8333, 0.3869], ["Ga", 0.0, 0.0, 0.3869], ["Ga", 0.1667, 0.3333, 0.3869], ["Ga", 0.3333, 0.6667, 0.3869], ["Ga", 0.3333, 0.1667, 0.3869], ["Ga", 0.5, 0.5, 0.3869], ["Ga", 0.6667, 0.8333, 0.3869], ["Ga", 0.5, 0.0, 0.3869], ["Ga", 0.6667, 0.3333, 0.3869], ["Ga", 0.8333, 0.6667, 0.3869], ["Ga", 0.8333, 0.1667, 0.3869], ["N", 0.1667, 0.6667, 0.3729], ["N", 0.3333, 1.0, 0.3729], ["N", 0.1667, 0.1667, 0.3729], ["N", 0.3333, 0.5, 0.3729], ["N", 0.5, 0.8333, 0.3729], ["N", 0.5, 0.3333, 0.3729], ["N", 0.6667, 0.6667, 0.3729], ["N", 0.8333, 1.0, 0.3729], ["N", 0.6667, 0.1667, 0.3729], ["N", 0.8333, 0.5, 0.3729], ["N", 0.0, 0.8333, 0.3729], ["N", 1.0, 0.3333, 0.3729], ["H", 0.3333, 1.0, 0.3506], ["H", 0.1667, 0.1667, 0.3506], ["H", 0.3333, 0.5, 0.3506], ["H", 0.5, 0.8333, 0.3506], ["H", 0.6667, 0.6667, 0.3506], ["H", 0.6667, 0.1667, 0.3506], ["H", 0.8333, 0.5, 0.3506], ["H", 0.0, 0.8333, 0.3506], ["H", 1.0, 0.3333, 0.3506], ["Ga", 0.0045, 0.5014, 0.0003], ["Ga", 0.1681, 0.8364, 0.0011], ["Ga", 0.0032, 0.9993, 0.999], ["Ga", 0.1642, 0.333, 0.0002], ["Ga", 0.3329, 0.6708, 0.9999], ["Ga", 0.3394, 0.1753, 0.9999], ["Ga", 0.5026, 0.5026, 0.0], ["Ga", 0.6664, 0.8295, 0.0001], ["Ga", 0.5067, 0.0058, 0.9996], ["Ga", 0.6683, 0.3367, 0.0034], ["Ga", 0.8365, 0.6725, 0.0016], ["Ga", 0.8334, 0.1704, 0.9985], ["N", 0.1676, 0.6688, 0.0148], ["N", 0.3386, 0.0059, 0.0126], ["N", 0.1682, 0.1681, 0.0137], ["N", 0.3326, 0.5019, 0.0125], ["N", 0.5014, 0.8365, 0.014], ["N", 0.5015, 0.3376, 0.0157], ["N", 0.6672, 0.6667, 0.0154], ["N", 0.8351, 0.002, 0.0116], ["N", 0.6703, 0.1689, 0.0149], ["N", 0.839, 0.5047, 0.0137], ["N", 0.0036, 0.8379, 0.0154], ["N", 0.9992, 0.3331, 0.0144], ["Ga", 0.1668, 0.6668, 0.0571], ["Ga", 0.3345, 0.0012, 0.0562], ["Ga", 0.1667, 0.1666, 0.0565], ["Ga", 0.3333, 0.5003, 0.0562], ["Ga", 0.5001, 0.8338, 0.0566], ["Ga", 0.4995, 0.3339, 0.0576], ["Ga", 0.6664, 0.6664, 0.0573], ["Ga", 0.8338, 0.0005, 0.0558], ["Ga", 0.6673, 0.1662, 0.0572], ["Ga", 0.8349, 0.5013, 0.0569], ["Ga", 0.0005, 0.8343, 0.0573], ["Ga", 0.9995, 0.333, 0.0569], ["N", 0.0, 0.5, 0.0709], ["N", 0.1667, 0.8333, 0.0709], ["N", 0.0, 0.0, 0.0709], ["N", 0.1667, 0.3333, 0.0709], ["N", 0.3333, 0.6667, 0.0709], ["N", 0.3333, 0.1667, 0.0709], ["N", 0.5, 0.5, 0.0709], ["N", 0.6667, 0.8333, 0.0709], ["N", 0.5, 0.0, 0.0709], ["N", 0.6667, 0.3333, 0.0709], ["N", 0.8333, 0.6667, 0.0709], ["N", 0.8333, 0.1667, 0.0709], ["Ga", 0.0, 0.5, 0.1138], ["Ga", 0.1667, 0.8333, 0.1138], ["Ga", 0.0, 0.0, 0.1138], ["Ga", 0.1667, 0.3333, 0.1138], ["Ga", 0.3333, 0.6667, 0.1138], ["Ga", 0.3333, 0.1667, 0.1138], ["Ga", 0.5, 0.5, 0.1138], ["Ga", 0.6667, 0.8333, 0.1138], ["Ga", 0.5, 0.0, 0.1138], ["Ga", 0.6667, 0.3333, 0.1138], ["Ga", 0.8333, 0.6667, 0.1138], ["Ga", 0.8333, 0.1667, 0.1138], ["N", 0.1667, 0.6667, 0.1278], ["N", 0.3333, 1.0, 0.1278], ["N", 0.1667, 0.1667, 0.1278], ["N", 0.3333, 0.5, 0.1278], ["N", 0.5, 0.8333, 0.1278], ["N", 0.5, 0.3333, 0.1278], ["N", 0.6667, 0.6667, 0.1278], ["N", 0.8333, 1.0, 0.1278], ["N", 0.6667, 0.1667, 0.1278], ["N", 0.8333, 0.5, 0.1278], ["N", 0.0, 0.8333, 0.1278], ["N", 1.0, 0.3333, 0.1278], ["Ga", 0.1667, 0.6667, 0.1706], ["Ga", 0.3333, 1.0, 0.1706], ["Ga", 0.1667, 0.1667, 0.1706], ["Ga", 0.3333, 0.5, 0.1706], ["Ga", 0.5, 0.8333, 0.1706], ["Ga", 0.5, 0.3333, 0.1706], ["Ga", 0.6667, 0.6667, 0.1706], ["Ga", 0.8333, 1.0, 0.1706], ["Ga", 0.6667, 0.1667, 0.1706], ["Ga", 0.8333, 0.5, 0.1706], ["Ga", 0.0, 0.8333, 0.1706], ["Ga", 1.0, 0.3333, 0.1706], ["N", 0.0, 0.5, 0.1846], ["N", 0.1667, 0.8333, 0.1846], ["N", 0.0, 0.0, 0.1846], ["N", 0.1667, 0.3333, 0.1846], ["N", 0.3333, 0.6667, 0.1846], ["N", 0.3333, 0.1667, 0.1846], ["N", 0.5, 0.5, 0.1846], ["N", 0.6667, 0.8333, 0.1846], ["N", 0.5, 0.0, 0.1846], ["N", 0.6667, 0.3333, 0.1846], ["N", 0.8333, 0.6667, 0.1846], ["N", 0.8333, 0.1667, 0.1846], ["Ga", 0.0, 0.5, 0.2275], ["Ga", 0.1667, 0.8333, 0.2275], ["Ga", 0.0, 0.0, 0.2275], ["Ga", 0.1667, 0.3333, 0.2275], ["Ga", 0.3333, 0.6667, 0.2275], ["Ga", 0.3333, 0.1667, 0.2275], ["Ga", 0.5, 0.5, 0.2275], ["Ga", 0.6667, 0.8333, 0.2275], ["Ga", 0.5, 0.0, 0.2275], ["Ga", 0.6667, 0.3333, 0.2275], ["Ga", 0.8333, 0.6667, 0.2275], ["Ga", 0.8333, 0.1667, 0.2275], ["N", 0.1667, 0.6667, 0.2415], ["N", 0.3333, 1.0, 0.2415], ["N", 0.1667, 0.1667, 0.2415], ["N", 0.3333, 0.5, 0.2415], ["N", 0.5, 0.8333, 0.2415], ["N", 0.5, 0.3333, 0.2415], ["N", 0.6667, 0.6667, 0.2415], ["N", 0.8333, 1.0, 0.2415], ["N", 0.6667, 0.1667, 0.2415], ["N", 0.8333, 0.5, 0.2415], ["N", 0.0, 0.8333, 0.2415], ["N", 1.0, 0.3333, 0.2415], ["H", 0.3333, 1.0, 0.2639], ["H", 0.1667, 0.1667, 0.2639], ["H", 0.3333, 0.5, 0.2639], ["H", 0.5, 0.8333, 0.2639], ["H", 0.6667, 0.6667, 0.2639], ["H", 0.6667, 0.1667, 0.2639], ["H", 0.8333, 0.5, 0.2639], ["H", 0.0, 0.8333, 0.2639], ["H", 1.0, 0.3333, 0.2639], ["O", 0.7938, 0.3194, 0.909], ["O", 0.8949, 0.8807, 0.7569], ["O", 0.5265, 0.2798, 0.8114], ["O", 0.1605, 0.9243, 0.7555], ["O", 0.3678, 0.042, 0.7006], ["O", 0.407, 0.5481, 0.7078], ["Ga", 0.9856, 0.1663, 0.6741], ["O", 0.8879, 0.0028, 0.812], ["O", 0.5135, 0.2003, 0.918], ["O", 0.8455, 0.6776, 0.6556], ["Al", 0.5242, 0.3458, 0.9419], ["O", 0.1106, 0.9141, 0.9037], ["O", 0.8195, 0.0839, 0.7659], ["O", 0.6524, 0.359, 0.6556], ["Ga", 0.0781, 0.7392, 0.8876], ["Ga", 0.4226, 0.4111, 0.7324], ["Ga", 0.7344, 0.6775, 0.7419], ["O", 0.4174, 0.8336, 0.8496], ["Ga", 0.1492, 0.6704, 0.9417], ["O", 0.2794, 0.605, 0.651], ["O", 0.5235, 0.4976, 0.9603], ["O", 0.3406, 0.1159, 0.863], ["Al", 0.5063, 0.0533, 0.7234], ["O", 0.3784, 0.3104, 0.697], ["O", 0.6507, 0.4888, 0.9188], ["Al", 0.756, 0.9106, 0.7808], ["O", 0.5434, 0.5376, 0.8314], ["Ga", 0.5013, 0.8348, 0.9458], ["O", 0.6425, 0.318, 0.9641], ["O", 0.8223, 0.1354, 0.6556], ["O", 0.7259, 0.7265, 0.7027], ["O", 0.2376, 0.3101, 0.8503], ["Al", 0.999, 0.3352, 0.9417], ["O", 0.6158, 0.485, 0.7348], ["O", 0.173, 0.6182, 0.7036], ["O", 0.869, 0.6292, 0.7573], ["O", 0.1872, 0.1197, 0.8037], ["Ga", 0.3588, 0.7007, 0.7214], ["O", 0.708, 0.8971, 0.8562], ["O", 0.2286, 0.7202, 0.9042], ["O", 0.8345, 0.2095, 0.958], ["Ga", 0.7763, 0.4789, 0.8946], ["Ga", 0.1869, 0.3545, 0.8846], ["O", 0.3957, 0.8715, 0.7363], ["O", 0.3614, 0.994, 0.8109], ["Ga", 0.6773, 0.6528, 0.9398], ["O", 0.6289, 0.102, 0.8691], ["O", 0.4972, 0.7906, 0.6916], ["Al", 0.5683, 0.6848, 0.6817], ["Ga", 0.9997, 0.8254, 0.9392], ["Al", 0.8871, 0.0359, 0.8561], ["O", 0.201, 0.2056, 0.9052], ["O", 0.9703, 0.2884, 0.7077], ["O", 0.7677, 0.7794, 0.9106], ["O", 0.3341, 0.5458, 0.8781], ["Ga", 0.8274, 0.2126, 0.882], ["Ga", 0.6071, 0.1964, 0.7884], ["O", 0.4824, 0.0958, 0.7605], ["O", 0.5236, 0.0181, 0.654], ["O", 0.8462, 0.0602, 0.8958], ["O", 0.1572, 0.3098, 0.657], ["Ga", 0.6648, 0.1959, 0.94], ["Ga", 0.1749, 0.1725, 0.9445], ["Ga", 0.3678, 0.4888, 0.8397], ["Al", 0.9649, 0.641, 0.8317], ["Al", 0.1788, 0.0669, 0.8819], ["Al", 0.2851, 0.8257, 0.8264], ["O", 0.1469, 0.8181, 0.9615], ["O", 0.0231, 0.5392, 0.811], ["Al", 0.1721, 0.5562, 0.7864], ["O", 0.4945, 0.5383, 0.6548], ["O", 0.9934, 0.006, 0.6532], ["O", 0.64, 0.3716, 0.8648], ["O", 0.9186, 0.2064, 0.8476], ["O", 0.3212, 0.1304, 0.6532], ["Al", 0.0344, 0.9805, 0.8187], ["O", 0.2403, 0.7518, 0.7911], ["O", 0.3193, 0.5792, 0.8123], ["O", 0.3274, 0.704, 0.9598], ["O", 0.6644, 0.0495, 0.7122], ["O", 0.1824, 0.8109, 0.6541], ["Al", 0.7077, 0.8811, 0.8953], ["Ga", 0.8437, 0.1241, 0.7272], ["Ga", 0.2177, 0.9643, 0.6772], ["O", 0.7427, 0.3364, 0.7642], ["O", 0.0368, 0.0134, 0.8567], ["O", 0.1393, 0.7654, 0.8488], ["Ga", 0.3722, 0.7257, 0.8831], ["O", 0.5476, 0.013, 0.9588], ["Ga", 0.0535, 0.0007, 0.7312], ["O", 0.5323, 0.8287, 0.9065], ["O", 0.6388, 0.7318, 0.767], ["O", 0.3486, 0.2216, 0.96], ["O", 0.8543, 0.4808, 0.7079], ["Ga", 0.0141, 0.4661, 0.7192], ["O", 0.7939, 0.5296, 0.8142], ["O", 0.9104, 0.0266, 0.7041], ["O", 0.8387, 0.7154, 0.963], ["O", 0.9788, 0.6526, 0.9224], ["O", 0.5948, 0.2413, 0.7112], ["O", 0.0357, 0.5055, 0.7578], ["Ga", 0.1882, 0.2591, 0.7766], ["Ga", 0.3269, 0.424, 0.6755], ["Ga", 0.4738, 0.222, 0.681], ["O", 0.7087, 0.1455, 0.812], ["Ga", 0.3484, 0.1469, 0.8218], ["O", 0.0388, 0.0009, 0.9584], ["Al", 0.1628, 0.6469, 0.6663], ["O", 0.9892, 0.5207, 0.6539], ["O", 0.9918, 0.8073, 0.8117], ["Ga", 0.8229, 0.5065, 0.6694], ["Ga", 0.8989, 0.1945, 0.804], ["O", 0.6261, 0.7879, 0.961], ["O", 0.131, 0.1789, 0.741], ["Ga", 0.4681, 0.6853, 0.7861], ["O", 0.1233, 0.2968, 0.9598], ["Al", 0.702, 0.3894, 0.7305], ["Ga", 0.9984, 0.7964, 0.7716], ["Ga", 0.6339, 0.9704, 0.6745], ["Ga", 0.3192, 0.9168, 0.768], ["O", 0.5905, 0.8703, 0.8007], ["Al", 0.6286, 0.4436, 0.8304], ["O", 0.6873, 0.8352, 0.656], ["O", 0.3702, 0.384, 0.7699], ["Ga", 0.8864, 0.4949, 0.7816], ["O", 0.0523, 0.896, 0.6987], ["O", 0.0767, 0.3259, 0.7918], ["O", 0.9063, 0.6039, 0.8689], ["O", 0.0433, 0.4952, 0.9602], ["Ga", 0.6033, 0.9683, 0.8365], ["O", 0.0407, 0.3469, 0.9042], ["Ga", 0.5269, 0.1898, 0.878], ["Ga", 0.8788, 0.8515, 0.6782], ["O", 0.3243, 0.6134, 0.7583]]}, "definitions": "The barrier for holes is the channel's valence edge less the insulator's, and that for electrons is the insulator's conduction edge less the channel's. By our own rule, the glass's valence edge passes over one filled level for every 20 anions, which in oxides usually puts it 0.2 to 0.7 eV under the highest, and with nitrogen can put it further. Its conduction edge passes over up to as many empty levels that are spread over fewer than ten atoms.", "run_times": ["r²SCAN and HSE06 on the channel's crystal (4 atoms): 11 s on 16 vCPUs (Intel Xeon).", "melt, quench and vibrations of the glass with PET-MAD, 6 runs (125 atoms): 1,262 to 3,240 s each on 4 vCPUs (AMD EPYC, Intel Xeon).", "r²SCAN relaxation of the glass in the DFT code, 6 runs (125 atoms): 113 to 561 s each on 16 vCPUs (AMD EPYC, Intel Xeon).", "levels of the glass in the DFT code, once with HSE06 and twice with dielectric-dependent PBE0, 6 runs (125 atoms): 274 to 1,217 s each on 16 vCPUs (AMD EPYC, Intel Xeon).", "melt and quench of the insulator on the channel with PET-MAD, 10 runs (302 atoms): 738 to 2,242 s each on 16 vCPUs (AMD EPYC, Intel Xeon).", "r²SCAN relaxation of the stack in the DFT code, 10 runs (392 atoms): 345 to 750 s each on 16 vCPUs (AMD EPYC, Intel Xeon)."]}